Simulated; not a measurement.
{"formula": "Y6In2CO", "space_group": "Fm-3m", "property": "Bader charges", "method": {"name": "r²SCAN, with Bader's analysis of the density", "program": "our DFT code", "known_error": "In our tests on over 100 crystals, our DFT code's and VASP's mean charges of an element differed by 0.01 e in the median, and by about 0.3 e at most, in perchlorates, where our DFT code's match a calculation with all the electrons."}, "notes": ["A Bader charge is not an oxidation state: in a salt it's usually smaller, and in an alloy it also counts how the atoms share the space.", "Our own script averages the atoms' charges, and gives any maximum of the density on a bond between two like atoms of a non-metal or metalloid to those atoms.", "Electrons between the atoms, as in an electride, count as an atom's unless the density has a maximum there."], "values": {"mean_charges_e": {"Y": 1.47, "In": -2.39, "C": -2.46, "O": -1.59}, "mean_basin_volumes_Å3": {"Y": 17.7, "In": 44.2, "C": 18.7, "O": 13.7}}, "structure": {"cell": {"a": 9.682}, "sites": [["Y", "24e", 0.2486, 0, 0], ["In", "8c", 0.25, 0.25, 0.25], ["C", "4a", 0, 0, 0], ["O", "4b", 0.5, 0.5, 0.5]], "relaxed_in": "r²SCAN", "starting_structure": "a calculated one from the Alexandria database"}, "ground_state": {"method": "r²SCAN", "program": "our DFT code", "energy_above_hull_meV_per_atom": 0, "magnetic_order": "none"}, "run_times": {"this_property": ["Our DFT code, r²SCAN single point with Bader charges (10 atoms, 432 k-points): 12 s on 4 vCPUs (AMD EPYC)."]}}